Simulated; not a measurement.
{"formula": "NaS2", "space_group": "I-42d", "property": "surface energy and band edges", "of": {"face": "(1 0 1)", "terminations": ["Na, with Na at 0.37 Å and S at 0.94 Å beneath it as cut", "Na, with S at 0.57 Å, S at 0.67 Å and S at 0.89 Å beneath it as cut"]}, "method": {"name": "r²SCAN on a slab", "program": "dft"}, "notes": ["The cut breaks 19.2 Na–S (2.83 to 3.53 Å) and 1.4 S–S (2.06 Å) bonds per nm², for the two new faces together.", "The slab's two sides differ, so its energy and stress are their means, and any pair of numbers is in the order of the terminations.", "The slab is bare and stoichiometric. A learned potential (PET-OMat) chose its cut.", "The remaining notes are on the crystal's structure and ground state.", "The gap in r²SCAN is typically 20 to 30% too narrow, by our tests."], "caution": "Some of these results are doubtful; see the notes after them.", "values": {"mean_surface_energy_J_per_m2": null, "ionisation_energy_eV": null, "electron_affinity_eV": null}, "structure": {"cell": {"a": 9.622, "c": 11.714}, "sites": [["Na", "8c", 0, 0, 0.1747], ["Na", "8d", 0.2708, 0.25, 0.125], ["S", "16e", 0.0325, 0.2531, 0.2968], ["S", "16e", 0.1171, 0.6468, 0.6483]], "relaxed_in": "r²SCAN", "starting_structure": "a measured one from the Crystallography Open Database", "slab": {"atoms": 72, "thickness_A": 22.3, "surface_cell": {"a": 8.98, "b": 8.98, "gamma": 64.8}}}, "ground_state": {"method": "r²SCAN", "program": "dft", "energy_above_hull_meV_per_atom": 0, "magnetic_order": "none"}, "notes_on_the_results": {"notes": ["As cut, the slab has an electric field inside, from a polar cut or from charge that passes between its sides, and it wasn't relaxed. Another termination of this face needn't have one. Such a field tilts a slab's levels, and makes its energy depend on its thickness. So its figures are unreliable, and none is given as a value."], "on_the_method": {"known_error": "None applies, since it gives no value."}}, "run_times": {"this_property": ["The learned potential PET-OMat, first guess at the structure, which DFT may not use (24 atoms): 10 s on 4 vCPUs (AMD EPYC).", "The learned potential PET-OMat, screening and relaxations of candidate slabs, 4 runs (at most 128 atoms): from 2.0 min (1 face) to 8.6 min (13 faces) on 16 vCPUs (AMD EPYC), summing to 15 min.", "r²SCAN relaxation in a fixed cell, 3 runs (48 atoms, 4 k-points, cell with vacuum): from 49 s (5 steps) to 57 s (6 steps) on 4 vCPUs, summing to 2.6 min.", "r²SCAN relaxation in a fixed cell (72 atoms, 4 k-points, cell with vacuum, 7 steps): 2.1 min on 16 vCPUs (Intel Xeon).", "r²SCAN single point, 2 runs (48 atoms, 9 k-points, cell with vacuum): 14 to 15 s each on 16 vCPUs (AMD EPYC).", "r²SCAN single point, 4 runs: from 21 s (24 atoms, 45 k-points) to 76 s (48 atoms, 9 k-points, cell with vacuum) on 4 vCPUs, summing to 2.5 min.", "r²SCAN single point (72 atoms, 6 k-points, cell with vacuum): 4 s on one H100 GPU.", "r²SCAN relaxation in a fixed cell, 4 runs (4 k-points, cell with vacuum): from 28 s (72 atoms, 6 steps) to 1.7 min (120 atoms, 6 steps) on 16 vCPUs (AMD EPYC), summing to 3.1 min.", "r²SCAN single point, 15 runs: from 13 s (48 atoms, 4 k-points, cell with vacuum) to 4.3 min (120 atoms, 28 k-points, cell with vacuum) on 16 vCPUs (AMD EPYC), summing to 20 min.", "r²SCAN single point, 3 runs: from 19 s (24 atoms, 36 k-points) to 36 s (48 atoms, 4 k-points, cell with vacuum) on 4 vCPUs (AMD EPYC), summing to 84 s.", "r²SCAN single point with band energies, 4 runs (cell with vacuum): from 32 s (72 atoms, 9 k-points, bands at 8 k-points) to 3.2 min (120 atoms, 6 k-points, bands at 17 k-points) on 16 vCPUs (AMD EPYC), summing to 5.5 min.", "r²SCAN single point with band energies (24 atoms, 16 k-points, bands at 1 k-point): 11 s on 4 vCPUs (AMD EPYC).", "HSE06 single point with band energies (24 atoms, 16 k-points, bands at 5 k-points): 42 s on 16 vCPUs (AMD EPYC).", "HSE06 single point, 4 runs (cell with vacuum): from 55 s (48 atoms, 4 k-points) to 79 s (72 atoms, 2 k-points) on 16 vCPUs (AMD EPYC), summing to 4.6 min.", "Together these used 14 vCPU-hours and 4 s of an H100.", "These runs were for 7 cuts of its faces together."]}}